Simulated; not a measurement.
{"material": "amorphous C₉₀H₁₀ at 2.555 g/cm³", "family": "covalent amorphous films", "design": {"base": "C", "second": "H", "second_percent": 10, "third": null, "third_percent": 0, "fourth": null, "fourth_percent": 0, "packing": 78}, "nominal_atomic_percent": {"C": 90.0, "H": 10.0}, "method": "One cell of this glass, which learned potentials quenched from the melt and DFT then relaxed. One cell's values scatter about the glass's. Springs hindered gas molecules from forming while it was hot, and where there is Si they also hinder any O from bonding to C or H. The density is an input. So fast a quench leaves far more dangling bonds than a real film has, and the composition may really crystallise or unmix. VASP then calculated the cells in r²SCAN+rVV10 at one k-point, without spin. A cell counts as relaxed if no force is over 0.15 eV/Å. A learned potential proposes how the ions follow a strain or a field, and directions in which it slides are pinned. That can leave one cell's modulus a fifth too high. The moduli are Voigt's averages, an upper bound. Neighbours are counted within 0.4 Å of the sum of their covalent radii but not across four-membered rings, and their means are over the atoms other than hydrogen. The mean bond length averages each kind of bond's median, and leaves out bonds to hydrogen. The formation energy is from the elements' crystals and molecules, whose runs had their own cutoff and k-meshes, with no correction. The electrons' responses are plain r²SCAN's. The spectrum is of independent electrons on a finer mesh, with the empty bands raised by HSE06's shift. The index is at 633 nm, from ε∞ in a finite field, with that spectrum's dispersion. A defect's absorption can pull a cell's index below √ε∞.", "check_against_measurements": {"summary": "Against measurements on deposited films, at their measured densities, this method's mean error, and its root-mean-square error in a change, were: Young's modulus 15% high and 31% (9 cases, and 4 with no value); index 31% high and 76% (10 cases, and 7 with no value); dielectric constant κ 4% low and 23% (13 cases, and 1 with no value). Over amorphous materials of all sorts, they were 1% high and 2% for 50 bond lengths, and 1% high and 13% for 53 coordination numbers. The index did no better than predicting no change. No formation energy or thermal conductivity was compared.", "properties": {"Young's modulus": {"bar": "missed, with an error in a change of 31%, against a bar of 22% and 143% for predicting no change", "least_change_taken_as_resolved": "37%"}, "dielectric constant κ": {"bar": "missed, with an error in a change of 23%, against a bar of 15% and 40% for predicting no change", "least_change_taken_as_resolved": "27%"}, "mean bond length": {"bar": "missed, with an error in a change of 2.7% among films, against a bar of 2% and 22% for predicting no change", "least_change_taken_as_resolved": "4%"}, "mean coordination number": {"bar": "missed, with an error in a change of 13% (15% among films), against a bar of 10% and 69% for predicting no change", "least_change_taken_as_resolved": "17%"}}, "failed": {"refractive index": "an error in a change of 76%, against a bar of 3.5% and 18% for predicting no change"}}, "atoms_in_the_cell": {"C": 99, "H": 12}, "density_g_per_cm3": 2.555, "youngs_modulus_gpa": 416.983, "mean_coordination": 3.313, "mean_bond_length_angstrom": 1.487, "formation_energy_ev_per_atom": 0.477, "pressure_gpa": 6.237, "bulk_modulus_gpa": 244.925, "shear_modulus_gpa": 171.421, "failures": [], "structure_from_the_learned_potential": {"cubic_cell_side_angstrom": 9.208, "positions_angstrom": {"C": [[5.302, 4.888, 5.615], [6.774, 1.989, 7.279], [0.917, 6.007, 6.812], [3.832, 0.571, 6.513], [5.843, 8.948, 1.099], [7.286, 2.239, 1.306], [1.495, 8.95, 6.15], [6.32, 4.241, 6.31], [6.226, 2.821, 6.375], [8.982, 0.76, 2.678], [0.137, 8.663, 2.495], [8.206, 8.034, 1.676], [6.069, 5.575, 0.719], [9.046, 7.526, 0.395], [7.035, 7.567, 3.884], [5.705, 7.001, 7.913], [5.374, 7.636, 1.168], [1.49, 0.404, 9.02], [0.184, 4.237, 2.996], [5.027, 0.007, 6.979], [2.728, 0.211, 0.422], [7.415, 6.969, 2.467], [8.002, 5.763, 5.559], [9.135, 1.581, 7.39], [2.52, 2.711, 1.509], [8.744, 0.096, 7.739], [8.034, 2.52, 7.963], [7.566, 1.072, 2.214], [8.602, 5.271, 8.651], [1.24, 2.287, 1.666], [4.21, 4.139, 5.165], [7.561, 4.796, 6.513], [6.534, 3.755, 3.236], [5.448, 3.348, 0.454], [8.987, 5.192, 0.841], [6.296, 6.667, 1.56], [8.284, 2.276, 0.222], [5.64, 8.123, 3.874], [4.743, 7.138, 4.376], [0.373, 8.812, 8.957], [0.393, 2.16, 0.485], [6.548, 1.167, 3.403], [0.18, 7.121, 7.307], [3.208, 4.771, 4.531], [1.288, 7.781, 2.882], [7.196, 9.094, 1.442], [2.551, 6.186, 6.747], [4.087, 4.894, 8.457], [1.182, 6.455, 2.308], [4.088, 0.847, 3.449], [2.636, 4.297, 3.35], [0.749, 1.843, 3.052], [0.217, 1.736, 5.884], [4.204, 2.667, 5.058], [4.221, 2.343, 3.528], [5.595, 2.25, 5.207], [8.375, 4.172, 7.594], [5.372, 0.197, 3.496], [5.878, 2.492, 3.698], [7.312, 8.845, 7.671], [6.37, 4.287, 0.891], [4.234, 3.649, 9.115], [3.341, 7.139, 4.273], [1.248, 5.778, 4.547], [5.105, 0.957, 0.767], [8.351, 6.794, 8.362], [0.399, 8.386, 6.907], [6.349, 0.561, 7.294], [0.545, 4.811, 7.702], [2.165, 2.757, 8.166], [0.177, 3.013, 3.795], [3.482, 1.934, 6.14], [1.092, 1.764, 8.436], [9.075, 2.845, 5.113], [2.5, 8.104, 3.587], [4.724, 7.793, 7.277], [3.195, 3.176, 2.734], [3.219, 2.585, 0.088], [1.675, 1.102, 4.01], [7.275, 3.667, 1.876], [2.922, 5.102, 7.736], [0.274, 5.868, 5.45], [3.338, 7.514, 7.01], [5.084, 5.957, 8.863], [2.64, 6.023, 5.024], [5.597, 6.153, 5.05], [2.818, 8.728, 6.518], [3.738, 1.154, 0.354], [6.96, 6.456, 4.884], [7.039, 7.482, 7.971], [5.874, 2.086, 0.824], [1.329, 5.186, 3.16], [8.6, 4.345, 1.892], [0.519, 6.357, 1.119], [2.832, 0.305, 3.602], [1.135, 0.852, 5.293], [2.635, 2.726, 6.786], [1.787, 4.262, 8.303], [4.239, 6.901, 0.559]], "H": [[8.548, 3.645, 5.567], [2.862, 8.539, 1.013], [7.184, 0.968, 4.27], [8.021, 6.105, 2.683], [3.74, 6.297, 1.324], [5.784, 4.538, 3.15], [1.77, 4.47, 0.171], [7.242, 4.087, 3.983], [5.63, 1.183, 5.311], [3.518, 7.419, 9.168], [7.805, 8.29, 4.15], [2.274, 3.559, 6.207]]}}, "structure_relaxed_by_dft": {"cubic_cell_side_angstrom": 9.208, "positions_angstrom": {"C": [[5.291, 4.905, 5.636], [6.766, 1.995, 7.289], [0.911, 6.013, 6.826], [3.822, 0.563, 6.461], [5.844, 8.943, 1.095], [7.295, 2.237, 1.308], [1.474, 8.958, 6.141], [6.305, 4.248, 6.323], [6.205, 2.826, 6.396], [8.991, 0.76, 2.664], [0.144, 8.668, 2.489], [8.208, 8.016, 1.696], [6.058, 5.566, 0.752], [9.022, 7.52, 0.407], [7.036, 7.574, 3.904], [5.695, 6.981, 7.91], [5.373, 7.632, 1.171], [1.488, 0.385, 9.01], [0.203, 4.229, 2.987], [5.007, 0.009, 6.978], [2.746, 0.187, 0.388], [7.432, 6.974, 2.489], [7.995, 5.752, 5.557], [9.123, 1.573, 7.392], [2.528, 2.72, 1.48], [8.729, 0.092, 7.746], [8.035, 2.532, 7.96], [7.573, 1.075, 2.21], [8.579, 5.265, 8.64], [1.255, 2.272, 1.656], [4.203, 4.149, 5.167], [7.551, 4.798, 6.516], [6.556, 3.768, 3.26], [5.475, 3.34, 0.419], [8.989, 5.192, 0.831], [6.29, 6.66, 1.582], [8.29, 2.299, 0.222], [5.634, 8.128, 3.875], [4.738, 7.146, 4.383], [0.37, 8.794, 8.959], [0.396, 2.161, 0.476], [6.562, 1.177, 3.409], [0.166, 7.131, 7.323], [3.223, 4.788, 4.526], [1.306, 7.795, 2.861], [7.187, 9.083, 1.455], [2.533, 6.185, 6.777], [4.089, 4.882, 8.454], [1.179, 6.469, 2.307], [4.102, 0.867, 3.432], [2.652, 4.315, 3.327], [0.749, 1.834, 3.047], [0.159, 1.706, 5.881], [4.198, 2.662, 5.027], [4.247, 2.359, 3.496], [5.586, 2.255, 5.218], [8.358, 4.155, 7.591], [5.379, 0.21, 3.484], [5.881, 2.508, 3.703], [7.296, 8.84, 7.661], [6.379, 4.278, 0.898], [4.249, 3.637, 9.085], [3.337, 7.154, 4.299], [1.249, 5.779, 4.559], [5.111, 0.951, 0.751], [8.328, 6.786, 8.368], [0.378, 8.386, 6.899], [6.345, 0.56, 7.287], [0.527, 4.796, 7.701], [2.167, 2.74, 8.15], [0.202, 3.014, 3.805], [3.454, 1.926, 6.09], [1.09, 1.749, 8.428], [9.14, 2.872, 5.133], [2.51, 8.118, 3.571], [4.7, 7.798, 7.291], [3.206, 3.206, 2.698], [3.23, 2.563, 0.071], [1.687, 1.106, 4.016], [7.279, 3.656, 1.891], [2.904, 5.103, 7.753], [0.27, 5.873, 5.46], [3.317, 7.52, 7.022], [5.073, 5.946, 8.881], [2.638, 6.029, 5.047], [5.591, 6.167, 5.078], [2.805, 8.737, 6.491], [3.753, 1.126, 0.313], [6.958, 6.466, 4.903], [7.015, 7.459, 7.957], [5.889, 2.077, 0.801], [1.338, 5.209, 3.161], [8.626, 4.318, 1.884], [0.509, 6.36, 1.112], [2.844, 0.316, 3.618], [1.079, 0.829, 5.279], [2.637, 2.722, 6.766], [1.777, 4.242, 8.301], [4.225, 6.884, 0.582]], "H": [[8.771, 3.733, 5.621], [2.871, 8.505, 0.971], [7.201, 0.983, 4.281], [8.022, 6.106, 2.729], [3.717, 6.289, 1.352], [5.822, 4.569, 3.175], [1.729, 4.439, 0.176], [7.27, 4.076, 4.014], [5.63, 1.188, 5.328], [3.51, 7.392, 9.174], [7.801, 8.308, 4.176], [2.311, 3.59, 6.215]]}}, "run_times": ["melt and quenches on learned NEPs in LAMMPS, and an anneal on PET-MAD-S 1.6, 6 runs (105 to 111 atoms): 5,187 to 5,590 s each on 4 vCPUs (AMD EPYC).", "r²SCAN+rVV10 relaxation in VASP, 4 runs (105 to 111 atoms): 297 to 408 s each on 16 vCPUs (AMD EPYC, Intel Xeon).", "a step, with no result, 2 runs: 70 to 6,267 s each on 16 vCPUs (AMD EPYC).", "r²SCAN+rVV10 elastic constants in VASP, 4 runs (105 to 111 atoms): 412 to 1,049 s each on 16 vCPUs (AMD EPYC, Intel Xeon).", "HSE06 levels in VASP, 2 runs (105 to 106 atoms): 88 to 113 s each on 16 vCPUs (AMD EPYC).", "r²SCAN optical spectrum in VASP, 2 runs (105 to 106 atoms): 223 to 285 s each on 16 vCPUs (AMD EPYC, Intel Xeon)."]}